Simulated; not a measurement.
{"formula": "Hf3Pd4Al", "space_group": "P4/mmm", "property": "magnetic ground state among collinear orders", "method": {"name": "r²SCAN", "program": "dft", "known_error": "On metals with no moment on V to Ni or in an f shell in our tests, it told rightly whether a magnet has a net moment or is an antiferromagnet in 4 of 7, gave moments to 7 of 18 that have no magnetic order, and made weak magnets' moments several times too large. Its competing phases and elements may have used any of our builds. Put on one zero, their energies agreed within 0.13 meV per atom in nine of ten, but about one magnetic run in fifty ended in another state."}, "notes": ["The moments are spins alone, and a site's is that within a sphere whose radius is about 0.4 of its atom's shortest bond.", "A label such as Hf1 counts that element's sites, in the structure's order.", "The values with spin–orbit coupling rest on a further run, with no atom moved and the spins started along c. All the others leave it out."], "caution": "Some of these results are doubtful; see the notes after them.", "values": {"magnetic_order": "antiferromagnetic", "kind_of_order_is_decided_in_this_method": false, "net_moment_μB_per_formula_unit": 0.0, "site_moments_μB": {"Hf1": [0.29, -0.29], "Hf3": [0.26, -0.26]}, "with_spin_orbit": {"sizes_of_spin_moments_μB": {"Hf": {"from": 0.0, "to": 0.3}}}, "without_it_on_the_same_k_points": {"sizes_of_spin_moments_μB": {"Hf": {"from": 0.0, "to": 0.3}}}, "list_of_orders": [{"order": "parallel spins", "energy_meV_per_magnetic_atom": 0}, {"order": "the ground state's order (spins opposed in none of the Hf1–Hf1 pairs at 4.36 Å, none of the Hf3–Hf3 pairs at 4.36 Å, all of the Hf1–Hf1 pairs at 7.18 Å and all of the Hf3–Hf3 pairs at 7.18 Å)", "energy_meV_per_magnetic_atom": 0.9}, {"order": "spins opposed in all of the Hf1–Hf1 pairs at 4.36 Å and all at 7.18 Å (0.2 μB on only half of the Hf)", "energy_meV_per_magnetic_atom": 6.0}]}, "structure": {"cell": {"a": 4.37, "c": 7.163}, "sites": [["Hf", "1a", 0, 0, 0], ["Hf", "1b", 0, 0, 0.5], ["Hf", "1c", 0.5, 0.5, 0], ["Pd", "4i", 0, 0.5, 0.2718], ["Al", "1d", 0.5, 0.5, 0.5]], "relaxed_in": "r²SCAN", "starting_structure": "a calculated one from the Alexandria database"}, "ground_state": {"method": "r²SCAN", "program": "dft", "energy_above_hull_meV_per_atom": 86}, "notes_on_the_results": {"notes": ["By their coarse meshes of k-points, the list's energies can be several meV off.", "The magnetic order is undecided, since the lowest states are too close to rank with confidence. One of them has a net moment of 0.9 μB per formula unit, and the values are for another. Spins are parallel out to 6.91 Å, and opposed in all of the Hf1–Hf1 pairs at 7.16 Å and in all of the Hf3–Hf3 pairs at 7.16 Å. The spins form alternating (001) layers, 7.2 Å apart. DFT often gives a metal weak moments that the real one lacks, so this one's may not be real.", "This is the lowest state found from nine collinear starts. The list's distances and energies, per magnetic atom, are from rougher runs with fewer k-points, on the structure relaxed from parallel spins. With the two compared states relaxed and with the full k-points, this state lies 0.7 meV per magnetic atom below parallel spins. The list leaves out further states, from +6.2 up. The atoms that count as magnetic here are 2/3 of the Hf."]}}